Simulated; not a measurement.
{"formula": "KYO2", "space_group": "R-3m", "property": "Seebeck coefficient against doping and temperature", "of": {"carriers": "electrons"}, "method": {"name": "Boltzmann equation at a constant relaxation time, on HSE06's bands with spin–orbit coupling, as our own script fitted them to its levels and r²SCAN's", "program": "The DFT code and BoltzTraP2 26.3.1", "known_error": "In our only tests with gaps over 1 eV in r²SCAN, on three oxides and TiCoSb, whose gaps reach 2.2 eV, it fell short of all 14 measured coefficients, typically by a third."}, "notes": ["BoltzTraP2 interpolated the bands from 275 k-points that symmetry leaves distinct, and misses further points near the edges by about 1 meV.", "Each mass is that of one parabolic band with as many electrons and the same conductivity or Seebeck coefficient.", "The values without an axis are for grains of all orientations side by side.", "While one sign of carrier conducts, the coefficient depends on how the relaxation time changes with energy, and not on its length. The second set of values has scattering in proportion to the density of states, which in doped crystals missed measurements by more, nearly always falling short, and sometimes had the wrong sign.", "Doping only moves the Fermi level in the static crystal's bands, which is crude at 10²¹ per cm³. Phonon drag and polarons are left out, and whether the crystal can be so doped or so heated isn't calculated.", "The remaining notes are on the crystal's structure and ground state.", "The gap in r²SCAN is typically 20 to 30% too narrow, by our tests."], "caution": "Some of these results are doubtful; see the notes after them.", "values": {"net_doping_per_cm3": [1e+18, 1e+19, 1e+20, 1e+21], "seebeck_coefficient_microvolt_per_K": {"300 K": [-548, -351, -166, -49], "600 K": [-639, -442, -249, -93], "900 K": [-695, -497, -302, -130]}, "seebeck_coefficient_with_scattering_by_density_of_states_microvolt_per_K": {"300 K": [-498, -303, -128, -27], "600 K": [-589, -392, -202, -58], "900 K": [-642, -444, -250, -87]}, "seebeck_coefficient_by_axis_microvolt_per_K": {"a": {"300 K": [-548, -351, -166, -49], "600 K": [-640, -442, -249, -94], "900 K": [-696, -498, -302, -131]}, "c": {"300 K": [-548, -351, -166, -49], "600 K": [-639, -441, -248, -93], "900 K": [-695, -497, -302, -130]}}, "conductivity_over_relaxation_time_1e18_per_ohm_m_s": {"300 K": [0.041, 0.41, 4.1, 40], "600 K": [0.041, 0.41, 4.0, 39], "900 K": [0.04, 0.4, 4.0, 39]}, "conductivity_over_relaxation_time_by_axis_1e18_per_ohm_m_s": {"a": {"300 K": [0.041, 0.41, 4.1, 39], "600 K": [0.04, 0.4, 4.0, 39], "900 K": [0.04, 0.4, 4.0, 39]}, "c": {"300 K": [0.042, 0.42, 4.2, 40], "600 K": [0.041, 0.41, 4.1, 40], "900 K": [0.04, 0.4, 4.0, 39]}}, "fermi_level_above_the_conduction_band_bottom_eV": {"300 K": [-0.1, -0.04, 0.04, 0.23], "600 K": [-0.25, -0.13, 0.0, 0.22], "900 K": [-0.43, -0.25, -0.06, 0.2]}, "conductivity_mass_in_electron_masses": {"300 K": [0.68, 0.68, 0.69, 0.71], "600 K": [0.69, 0.69, 0.7, 0.72], "900 K": [0.7, 0.7, 0.71, 0.72]}, "seebeck_mass_in_electron_masses": {"300 K": [1.5, 1.5, 1.5, 1.7], "600 K": [1.5, 1.6, 1.6, 1.7], "900 K": [1.6, 1.6, 1.6, 1.7]}, "highest_power_factor_over_relaxation_time_1e10_W_per_m_K2_s": {"300 K": 12, "600 K": 35, "900 K": 66}, "doping_at_that_power_factor_per_cm3": {"300 K": 2e+20, "600 K": 7e+20, "900 K": 1e+21}, "seebeck_coefficient_at_that_power_factor_microvolt_per_K": {"300 K": -129, "600 K": -113, "900 K": -130}, "gap_of_these_bands_eV": 5.59}, "structure": {"cell": {"a": 3.456, "c": 18.581}, "sites": [["K", "3a", 0, 0, 0], ["Y", "3b", 0, 0, 0.5], ["O", "6c", 0, 0, 0.2288]], "relaxed_in": "r²SCAN", "starting_structure": "a calculated one from the Materials Project"}, "ground_state": {"method": "r²SCAN", "program": "dft", "energy_above_hull_meV_per_atom": 0, "magnetic_order": "none"}, "notes_on_the_results": {"notes": ["The bands are r²SCAN's, corrected by a fit to HSE06's own levels at 62 k-points. Near the edges the fit misses a point that is left out of it by about 1 meV, on average.", "The bands have a gap of 5.59 eV, against a gap of 4.53 eV in r²SCAN with spin–orbit coupling.", "Within 0.3 eV of their bottom, the conduction bands have minima at the zone-boundary point k = (0, 0.5, 1) (3 valleys) and at Γ (one valley, 0.19 eV higher). Here k is in the reciprocal axes of the conventional cell. Valleys with a barrier of under 15 meV between them count as one.", "The highest power factor is sought among the dopings of 10¹⁷ to 10²¹ per cm³ that give the coefficient the carriers' own sign, and leave the Fermi level within 0.5 eV of the gap. At 900 K it is still rising at one of those limits."]}, "run_times": {"this_property": ["r²SCAN+SOC single point with band energies, 4 runs (4 atoms, 196 k-points): from 6 s (bands at 11 k-points) to 15 s (bands at 60 k-points) on 4 vCPUs (AMD EPYC), summing to 45 s.", "r²SCAN+SOC single point with band energies (4 atoms, 196 k-points, bands at 178 k-points): 10 s on 16 vCPUs (AMD EPYC).", "Gaussian-process model of a hybrid's correction to the bands, 3 runs: 1 to 2 s each on 4 vCPUs (AMD EPYC), summing to 4 s.", "HSE06+SOC single point with band energies, 2 runs (4 atoms, 100 k-points, light settings): 19 s (bands at 20 k-points) and 30 s (bands at 28 k-points) on 16 vCPUs (AMD EPYC).", "BoltzTraP2, band interpolation and Boltzmann transport (4 atoms, 5 bands, 275 irreducible k-points): 8 s on 4 vCPUs (AMD EPYC).", "BoltzTraP2, band interpolation and search for valleys (4 atoms, 5 bands, 275 irreducible k-points): 5 s on 4 vCPUs (AMD EPYC).", "Together these used 20 vCPU-minutes."]}}